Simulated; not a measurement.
{"formula": "SrCa2LaAu4", "space_group": "R-3m", "property": "orbital make-up of the electronic states", "method": {"name": "r²SCAN, with Löwdin's projections of the states", "program": "our DFT code", "known_error": "In our tests on 61 crystals, our DFT code and VASP agreed within 0.05 eV on a centre and 1 point on a share nine times in ten, but another choice of orbitals often changes a share by 10 to 60% of itself, and typically moves a centre by 0.1 eV, or by 0.3 for an early metal's d and 0.7 for a metal's p."}, "notes": ["Our DFT code projects the states on free atoms' orbitals, made orthogonal by Löwdin's method, and our own script averages over energy, so counts and shares are approximate.", "A shell's centre is the mean energy of the middle 80% of its filled states, over all its element's atoms, and its marks are the means around their 10% and 90% points. Its count includes its share of the bonds, so a formally empty shell has one too.", "Energies are from the Fermi level, and states are counted down to −12 eV, or −17 for La 5d. A shell may have gaps between its marks, so its centre is a mean and needn't be a level. Weight in a distant band can pull a mark far out, and the centre too.", "Densities of states are of both spins, and are converged to about 5%, except beside narrow peaks and in dips. Those at the Fermi level are averaged over about 0.1 eV, so beside a steep edge they take in its tail.", "The rest of the states lies in shells that aren't named, such as most elements' outer s, or in no orbital, as between the atoms. Most metals' empty p shells aren't projected on, so their neighbours' counts and shares take in part of that weight.", "The empty d shells of Sr and Ca are projected on for the shares, and not for the counts.", "The d shells of Sr, Ca and La are wide enough to take in part of the neighbours' states, so their weight in the filled states and at the Fermi level can be too high.", "The f shell of La is empty in the free atom, so its count is mixed in from other states, and its weight in the filled states and at the Fermi level depends much on the projection.", "These states are calculated without spin–orbit coupling, which would split Au 5d."], "structure": {"cell": {"a": 5.237, "c": 25.698}, "sites": [["Sr", "3a", 0, 0, 0], ["Ca", "6c", 0, 0, 0.2515], ["La", "3b", 0, 0, 0.5], ["Au", "6c", 0, 0, 0.1287], ["Au", "6c", 0, 0, 0.3787]], "relaxed_in": "r²SCAN", "starting_structure": "a calculated one from the Alexandria database"}, "values": {"filled_shells": {"La 5d": {"electrons_per_atom": 2.7, "centre_eV": -2.38, "lower_mark_eV": -5.3, "upper_mark_eV": -0.2}, "La 4f": {"electrons_per_atom": 0.2, "centre_eV": -2.67, "lower_mark_eV": -5.0, "upper_mark_eV": -0.1}, "Au 5d": {"electrons_per_atom": 9.8, "centre_eV": -4.72, "lower_mark_eV": -5.2, "upper_mark_eV": -4.1}}, "states_at_the_fermi_level_per_eV_per_atom": 0.57, "mean_states_per_eV_per_atom_in_ranges_from_the_fermi_level": {"−1.5 to 0 eV": 0.39, "−0.3 to 0 eV": 0.63, "0 to 0.3 eV": 0.64, "0 to 1.5 eV": 0.61}, "shares_at_the_fermi_level_percent": {"La 5d": 24, "Ca 3d": 17, "Sr 4d": 14, "Au 5d": 5, "La 4f": 3, "the rest": 37}, "states_at_the_fermi_level_per_eV_per_atom_of_its_element": {"Sr 4d": 0.63, "Ca 3d": 0.38, "La 5d": 1.1, "La 4f": 0.12, "Au 5d": 0.057}}, "ground_state": {"method": "r²SCAN", "program": "our DFT code", "energy_above_hull_meV_per_atom": 38, "magnetic_order": "none"}, "notes_on_the_results": {"notes": ["Within 1.5 eV of the Fermi level the density of states, per eV and atom and averaged over about 0.1 eV, is highest (0.80) at the upper end of that range. Within 1.5 eV of the Fermi level it is lowest (0.11) at the lower end of that range."]}, "run_times": {"this_property": ["Our DFT code, r²SCAN single point with density of states, 2 runs (8 atoms, 8×8×8 k-mesh, 15×15×15 k-mesh for the density of states): 27 s each on 16 vCPUs (AMD EPYC).", "Of these, the runs added for the analysis of the shells (methods run: r²SCAN) used 7.2 vCPU-minutes.", "Of these, the runs added for the analysis of the Fermi level (methods run: r²SCAN) used 7.2 vCPU-minutes.", "A calculation may also rest on runs that weren't added for it."]}}